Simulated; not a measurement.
{"formula": "BaInGaF6", "space_group": "P3m1", "property": "point defect", "of": {"defect": "Er on In's site"}, "method": {"name": "DD-RSH-CAM supercell at one k-point, with the atoms held where r²SCAN left them after a search in PBEsol, and corrected for its size, with the 4f electrons of Er held in the core, as many as Er³⁺ has", "program": "VASP 6.6.1, with our DFT code for the band gap and the permittivities, and pydefect 0.10.1 for the correction", "known_error": "This sort of defect wasn't checked systematically, but donors' levels deeper than 0.1 eV were 0.4 eV from measured ones on average, and anion vacancies' 0.2 eV; any level at which the 4f shell of Er gains or loses an electron is missing, and so is any charge that needs one."}, "notes": ["Charges from +2 to 0 were calculated, in a supercell of 54 atoms whose images lie 9.9 Å apart. There, at one mean-value k-point, away from Γ, VASP relaxed twelve defect structures with PBEsol, and then, with r²SCAN, the best at each charge that the defect held. A relaxation stops, often at its first step in the second functional, once it is predicted to gain under 4 meV more in the first or 8 meV in the second, and that gain is counted. One that runs out of steps may have up to 50 meV left. The size correction (after Kumagai and Oba) uses a static permittivity of 19 to 29 by axis.", "Only the nearest neighbours are listed, so longer bonds may be left out.", "In our tests on seven alkali halides, DD-RSH-CAM's gap was within 0.45 eV of the measured one in five, and 0.8 and 1.3 eV too wide in the two fluorides. So this gap may be too wide, and levels may lie nearer one edge or both than is given.", "The remaining notes are on the crystal's structure and ground state.", "The gap of a halide in r²SCAN is typically 25 to 35% too narrow, by our tests."], "caution": "Some of these results are doubtful; see the notes after them.", "structure": {"cell": {"a": 5.736, "c": 4.709}, "sites": [["Ba", "1a", 0, 0, 0], ["In", "1b", "1/3", "2/3", 0.4682], ["Ga", "1c", "2/3", "1/3", 0.6732], ["F", "3d", 0.5093, 0.4907, 0.9032], ["F", "3d", 0.8302, 0.1698, 0.4653]], "relaxed_in": "r²SCAN", "starting_structure": "a calculated one from the Alexandria database"}, "values": {"host_band_gap_eV": 6.35, "stable_charges": [2, 0], "further_charges_may_be_stable": true, "transition_levels": [{"charges": "+2/0", "above_valence_band_eV": 3.58, "below_conduction_band_eV": 2.77}]}, "ground_state": {"method": "r²SCAN", "program": "our DFT code", "energy_above_hull_meV_per_atom": 43, "magnetic_order": "none"}, "notes_on_the_results": {"notes": ["VASP then ran DD-RSH-CAM on three of the defect's structures and on the perfect cell, with the atoms held. Those are the states that were stable in r²SCAN or might become so, and the hybrid hasn't tested any other charge. The valence-band top is the perfect cell's highest level, moved by r²SCAN's step from its k-point to the true top, and the gap of 6.4 eV is DD-RSH-CAM's by our DFT code. DD-RSH-CAM's share of exact exchange falls from 100% at short range to 34% at long range, which is the inverse of the crystal's electronic permittivity, and is half way between at 0.3 Å.", "As the Fermi level rises through the gap, the defect's charge goes from +2 to 0. (+2/0) lies 3.58 eV above the valence-band top and 2.77 eV below the conduction-band bottom. It takes more than one electron at once (negative U), and there the charge +1 lies 0.83 eV higher. No negative state was found to be stable in the gap.", "Counting from the valence-band top, the study from r²SCAN's energies, in HSE06's gap of 4.8 eV, has (+2/0) at 2.46 eV. That puts (+2/0) 2.35 eV below HSE06's conduction-band bottom.", "At a charge of +2, it has 9 F at 2.22 to 3.17 Å, where In had 12 F at 2.69 to 3.18 Å (of which 3 F are now 3.40 to 3.55 Å away), and lies 0.3 Å off the site, and 3 F atoms have moved 0.7 to 0.9 Å towards the defect's site. At a charge of 0, it has 7 F at 2.10 to 2.29 Å, where In had 12 F at 2.69 to 3.18 Å (of which 5 F are now 3.42 to 3.68 Å away), and lies 0.5 Å off the site, and 3 F atoms have moved 1.0 to 1.1 Å towards the defect's site.", "At a charge of 0, DD-RSH-CAM leaves a force of 0.8 eV/Å, net of any in the perfect cell, on an atom, so that state might gain up to some tenths of an eV by relaxing.", "At a charge of 0 at least one starting structure didn't settle, or rearranged the whole cell, and is left out. The 4f electrons of Er are held in the core, so any band edge, level or trapping that they would bring is left out. No run was made at a negative charge, since the search stops where PBEsol shows no level of the defect's own for more electrons, so such a state isn't ruled out."]}, "run_times": {"this_property": ["Our DFT code, r²SCAN DFPT permittivity and Born charges with their ground state (9 atoms, 80 k-points, further k-points of its own for the field's response): 17 s on 4 vCPUs (AMD EPYC).", "Our DFT code, RPA@r²SCAN dielectric matrix at one q-point with its ground state (9 atoms, 9 k-points, 1,204 empty bands, 150 eV screening cutoff): 34 s on 16 vCPUs (Intel Xeon).", "Our DFT code, DD-RSH-CAM single point (9 atoms, 48 k-points): 25 s on 16 vCPUs (Intel Xeon).", "Our DFT code, r²SCAN single point (9 atoms, 80 k-points): 8 s on 4 vCPUs (Intel Xeon).", "Our DFT code, HSE06 single point (9 atoms, 48 k-points): 15 s on 16 vCPUs (Intel Xeon).", "Our DFT code, r²SCAN single point with band energies (9 atoms, 150 k-points, bands at 4 k-points): 9 s on 4 vCPUs (Intel Xeon).", "Our DFT code, r²SCAN DFPT Γ-point phonons, permittivity and Born charges with their ground state (9 atoms, 80 k-points, further k-points of its own for the field's response): 34 s on 16 vCPUs (Intel Xeon).", "pydefect, finite-size charge corrections, 11 runs: 2 to 3 s each on 4 vCPUs (AMD EPYC), summing to 26 s.", "Its runs, timed or not, include those on the perfect crystal, and the semilocal search for the defect's structures."]}}